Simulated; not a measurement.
{"formula": "In2O3", "crystal": "In2O3", "space_group": "Ia-3", "property": "how much a point defect lowers the lattice thermal conductivity", "of": {"defect": "B on O's site", "site": "48e (0.0954, 0.1402, 0.6321)", "charge": 5, "unpaired_electrons": 0, "guest's_distance_from_that_site_in_r²SCAN_Å": 2.58, "masses_amu": {"B": 10.8, "O": 16.0}, "1e20_per_cm3_as_percent_of_the_atoms": 0.13}, "series": ["Defects on O's site in In2O3, at a charge of +5, as scatterers of heat", "B on O's site in In2O3, at each charge, as a scatterer of heat", "B on O's site in different crystals, at a charge of +5, as a scatterer of heat"], "method": {"programs": "VASP 6.6.1 for the forces, phono3py 4.13 for three-phonon scattering and the Boltzmann equation, FourPhonon 1.3 for four-phonon scattering, and our own scripts for the sum over the three lowest branches, isotope scattering (by Tamura's formula), relaxations, force constants and T-matrix", "steps": ["The defect's spin and starting structure were taken from a separate search of ours in VASP, among several structures. By that search's energies in r²SCAN, set against HSE06's band edges, this is its stable charge for Fermi levels from 0 to 1.64 eV above the valence-band top, in a gap of 2.61 eV.", "It was relaxed in r²SCAN in supercells of 80 and 160 sites, and from r²SCAN's structure in HSE06 and in PBEsol in 80, each at that method's own lattice constants, in a uniform background charge. Its distances and stretching constants are given for the large supercell in r²SCAN, and for the small one in the other two.", "In each of those, force constants were calculated for the guest and its first neighbours, and for any far-moved or spin-bearing atoms and their neighbours, by moves of ±0.02 Å, with symmetry used for equivalent atoms. In r²SCAN's small supercell that was done for the nearest 24 atoms, out to about the second neighbours, and every method takes the outer ones' part from there. HSE06 and PBEsol take the change from the small supercell to the large one from r²SCAN. Further out, to about 9 Å, the change in the force constants comes from the defect's strain and the pure crystal's third-order constants.", "Each phonon's rate of scattering is the T-matrix's, which holds to all orders for one defect in an endless crystal (after Mingo and others, 2010). It's averaged over the defect's orientations, multiplied by the concentration, and added to the phonon's other rates. A rate that is given for a frequency is a weighted mean over the phonons within about 12% of it, each scaled to it as the fourth power (or within about 20% and as the square, for the pure crystal's). So near a sharp resonance it can be far from the rate at that very frequency. Mass and bonds interfere, so their separate parts don't add up to the whole. A resonance here is a frequency at which one scattering channel's phase shift rises through an odd multiple of π/2, where that channel scatters as strongly as it can. It may be sharp or very broad, and is counted only if the shift goes on by at least 0.1π before it falls back. The shifts are found with the crystal's spectrum smoothed over about 0.2% of its highest frequency, so a resonance that needs a sharper feature of that spectrum, such as a flat band's edge, isn't counted. In 200 tests on coarser grids of frequencies and wavevectors, 96% gave the same result within 3%. In the others the lowest resonance moved by up to 60%, or was found on only one grid.", "The pure crystal was relaxed in each method, at 0 K and with no thermal expansion. HSE06's was relaxed in r²SCAN with the hybrid's change in the forces and stress added, as found in a supercell of 80 atoms.", "Its harmonic force constants come from moving each atom by ±0.02 Å, in r²SCAN in a supercell of 160 atoms. HSE06's and PBEsol's are those, plus the method's own difference from r²SCAN in 80 atoms. Each supercell has one k-point, away from Γ, and a cutoff of 420 eV. The dipoles' long-range part has VASP's Born charges in PBEsol, and the electronic permittivity in r²SCAN from our DFT code. It's multiplied by 1.06 in HSE06 and 0.88 in PBEsol, as fitted to their distant force constants.", "Its third- and fourth-order constants were fitted to the forces in small, randomly shaken supercells, in r²SCAN and in PBEsol. HSE06 has no fit of its own. It takes r²SCAN's, with the third order multiplied by 1.03, the ratio of the two methods' cubic forces in one shaken supercell.", "The conductivity is the lattice's alone, with three-phonon, four-phonon and natural isotope scattering, and is a mean over directions unless one is named. Relaxation times were summed over a mesh of 343 wavevectors, except in the three lowest branches, which our own script summed over 6,000 distinct ones that crowd towards Γ. There the three- and four-phonon rates are interpolated, with the three-phonon ones near Γ calculated on meshes two and four times as fine. For longer waves than were calculated, both are taken to fall as the square of the frequency. What the full solution of the Boltzmann equation adds to the relaxation times' result was taken from a mesh of 125 wavevectors, and the tunnelling between branches was added."], "known_error": "This method missed our pass mark against measurements at 300 K. For 11 impurities that give few free carriers, r²SCAN's added thermal resistivity is typically off by a factor of 1.6, either way, where the mark was 1.5. The worst three are off by 2.5 to 3, and the conductivity itself typically by 22%. Of 21 pairs of their samples that differ clearly, 15 are in the right order. A twelfth impurity gave no result. No oxide is in that check. It's much worse for dopants that give free carriers. For five in Si, 3C-SiC and GaN, the measured added resistivity is typically four times r²SCAN's, and can be far more, probably because the carriers' own scattering is left out. So these values aren't those of a crystal with that many free carriers. The change in the force constants is cut off beyond the nearest atoms, in every method alike. Against r²SCAN's own forces for a frozen sound wave, on ten dopants, that put the bonds' part of the scattering off by about 10% in the middle of the acoustic band, and by a typical factor of 1.5 (2.7 at worst) at the lowest frequencies tested, either way. Against published calculations of 12 defects, r²SCAN's added resistivity is within 40% for nine. For three shallow dopants it's about two to four times smaller than theirs, which we haven't explained."}, "results": {"r²SCAN": {"mean_conductivity_at_300_K_without_free_carriers_W_per_m_K": {"pure": 12.9, "1e17 per cm³": 12.9, "1e18 per cm³": 12.8, "1e19 per cm³": 11.9, "1e20 per cm³": 8.16, "1e21 per cm³": 3.77}, "defects_per_cm3_that_lower_it_by": {"a tenth": 1.3e+19, "half": 2.2e+20}, "with_1e20_defects_per_cm3": {"fall_at_300_K_percent": 37, "added_thermal_resistivity_at_300_K_m_K_per_kW": 45, "conductivity_at_300_K_with_part_of_the_scattering_W_per_m_K": {"the change of mass alone": 12.9, "the change of the bonds alone": 8.14}, "other_conductivities_W_per_m_K": {"at 200 K": {"pure": 22.4, "with_defects": 11.4}, "at 400 K": {"pure": 9.29, "with_defects": 6.56}, "at 600 K": {"pure": 6.12, "with_defects": 4.84}, "with boundaries that limit free paths to 20 nm, at 300 K": {"pure": 3.85, "with_defects": 2.85}, "with boundaries that limit free paths to 100 nm, at 300 K": {"pure": 6.41, "with_defects": 4.1}, "with boundaries that limit free paths to 1000 nm, at 300 K": {"pure": 10.1, "with_defects": 6.09}}, "below_which_half_of_the_heat_is_carried_by_relaxation_times_at_300_K": {"frequency_THz": {"pure": 1.6}, "free_path_nm": {"pure": 140}}, "mean_scattering_rates_of_phonons_at_300_K_per_ns": {"0.5 THz": {"by_the_defects": 0.34, "by_their_mass_alone": 3.1e-05, "by_their_bonds_alone": 0.34, "in_the_pure_crystal": 4.0}, "1 THz": {"by_the_defects": 5.6, "by_their_mass_alone": 0.00047, "by_their_bonds_alone": 5.6, "in_the_pure_crystal": 14}, "1.5 THz": {"by_the_defects": 31, "by_their_mass_alone": 0.0023, "by_their_bonds_alone": 31, "in_the_pure_crystal": 30}, "2 THz": {"by_the_defects": 120, "by_their_mass_alone": 0.007, "by_their_bonds_alone": 130, "in_the_pure_crystal": 52}, "3 THz": {"by_the_defects": 200, "by_their_mass_alone": 0.025, "by_their_bonds_alone": 200, "in_the_pure_crystal": 110}, "4 THz": {"by_the_defects": 170, "by_their_mass_alone": 0.03, "by_their_bonds_alone": 180, "in_the_pure_crystal": 190}}}, "lowest_resonance": {"frequency_THz": 2.2}, "the_guest's_neighbours": [{"to": "2 O", "distance_Å": 1.47, "stretching_constant_eV_per_Å2": 12.0}, {"to": "1 O", "distance_Å": 1.5, "stretching_constant_eV_per_Å2": 8.6}, {"to": "1 O", "distance_Å": 1.51, "stretching_constant_eV_per_Å2": 7.8}, {"to": "2 In", "distance_Å": 2.71, "stretching_constant_eV_per_Å2": 4.8}, {"to": "1 In", "distance_Å": 2.74, "stretching_constant_eV_per_Å2": 4.5}, {"to": "1 In", "distance_Å": 4.86, "stretching_constant_eV_per_Å2": 0.2}], "O's_neighbours_in_the_pure_crystal": [{"to": "1 In", "distance_Å": 2.14, "stretching_constant_eV_per_Å2": 6.1}, {"to": "1 In", "distance_Å": 2.19, "stretching_constant_eV_per_Å2": 4.3}, {"to": "1 In", "distance_Å": 2.21, "stretching_constant_eV_per_Å2": 3.6}, {"to": "1 In", "distance_Å": 2.23, "stretching_constant_eV_per_Å2": 3.3}], "principal_stiffnesses_against_moving_that_atom_alone_eV_per_Å2": {"B": [26.0, 29.6, 33.4], "O in the pure crystal": [8.9, 9.8, 16.5]}}, "HSE06": {"mean_conductivity_at_300_K_without_free_carriers_W_per_m_K": {"pure": 12.3, "1e17 per cm³": 12.3, "1e18 per cm³": 12.2, "1e19 per cm³": 11.4, "1e20 per cm³": 7.98, "1e21 per cm³": 3.74}, "defects_per_cm3_that_lower_it_by": {"a tenth": 1.5e+19, "half": 2.5e+20}, "with_1e20_defects_per_cm3": {"fall_at_300_K_percent": 35, "added_thermal_resistivity_at_300_K_m_K_per_kW": 44, "conductivity_at_300_K_with_part_of_the_scattering_W_per_m_K": {"the change of mass alone": 12.3, "the change of the bonds alone": 7.96}, "other_conductivities_W_per_m_K": {"at 200 K": {"pure": 21.1, "with_defects": 11.2}, "at 400 K": {"pure": 8.93, "with_defects": 6.43}, "at 600 K": {"pure": 5.99, "with_defects": 4.8}, "with boundaries that limit free paths to 20 nm, at 300 K": {"pure": 3.85, "with_defects": 2.87}, "with boundaries that limit free paths to 100 nm, at 300 K": {"pure": 6.29, "with_defects": 4.1}, "with boundaries that limit free paths to 1000 nm, at 300 K": {"pure": 9.77, "with_defects": 6.03}}, "below_which_half_of_the_heat_is_carried_by_relaxation_times_at_300_K": {"frequency_THz": {"pure": 1.6}, "free_path_nm": {"pure": 130}}, "mean_scattering_rates_of_phonons_at_300_K_per_ns": {"0.5 THz": {"by_the_defects": 0.33, "by_their_mass_alone": 2.9e-05, "by_their_bonds_alone": 0.33, "in_the_pure_crystal": 4.2}, "1 THz": {"by_the_defects": 5.5, "by_their_mass_alone": 0.00044, "by_their_bonds_alone": 5.5, "in_the_pure_crystal": 14}, "1.5 THz": {"by_the_defects": 29, "by_their_mass_alone": 0.0021, "by_their_bonds_alone": 30, "in_the_pure_crystal": 32}, "2 THz": {"by_the_defects": 110, "by_their_mass_alone": 0.0064, "by_their_bonds_alone": 110, "in_the_pure_crystal": 55}, "3 THz": {"by_the_defects": 210, "by_their_mass_alone": 0.024, "by_their_bonds_alone": 210, "in_the_pure_crystal": 120}, "4 THz": {"by_the_defects": 180, "by_their_mass_alone": 0.028, "by_their_bonds_alone": 180, "in_the_pure_crystal": 210}}}, "lowest_resonance": {"frequency_THz": 2.3}, "the_guest's_neighbours": [{"to": "1 O", "distance_Å": 1.47, "stretching_constant_eV_per_Å2": 13.2}, {"to": "1 O", "distance_Å": 1.47, "stretching_constant_eV_per_Å2": 12.4}, {"to": "1 O", "distance_Å": 1.5, "stretching_constant_eV_per_Å2": 9.4}, {"to": "1 O", "distance_Å": 1.5, "stretching_constant_eV_per_Å2": 8.7}, {"to": "2 In", "distance_Å": 2.69, "stretching_constant_eV_per_Å2": 5.0}, {"to": "1 In", "distance_Å": 2.73, "stretching_constant_eV_per_Å2": 4.6}, {"to": "1 In", "distance_Å": 4.83, "stretching_constant_eV_per_Å2": 0.2}], "O's_neighbours_in_the_pure_crystal": [{"to": "1 In", "distance_Å": 2.13, "stretching_constant_eV_per_Å2": 5.9}, {"to": "1 In", "distance_Å": 2.18, "stretching_constant_eV_per_Å2": 4.2}, {"to": "1 In", "distance_Å": 2.21, "stretching_constant_eV_per_Å2": 3.4}, {"to": "1 In", "distance_Å": 2.22, "stretching_constant_eV_per_Å2": 3.3}], "principal_stiffnesses_against_moving_that_atom_alone_eV_per_Å2": {"B": [28.3, 31.7, 35.5], "O in the pure crystal": [9.1, 10.1, 16.7]}}, "PBEsol": {"mean_conductivity_at_300_K_without_free_carriers_W_per_m_K": {"pure": 12.2, "1e17 per cm³": 12.2, "1e18 per cm³": 12.1, "1e19 per cm³": 11.2, "1e20 per cm³": 7.62, "1e21 per cm³": 3.51}, "defects_per_cm3_that_lower_it_by": {"a tenth": 1.3e+19, "half": 2.1e+20}, "with_1e20_defects_per_cm3": {"fall_at_300_K_percent": 38, "added_thermal_resistivity_at_300_K_m_K_per_kW": 49, "conductivity_at_300_K_with_part_of_the_scattering_W_per_m_K": {"the change of mass alone": 12.2, "the change of the bonds alone": 7.61}, "other_conductivities_W_per_m_K": {"at 200 K": {"pure": 21.1, "with_defects": 10.6}, "at 400 K": {"pure": 8.81, "with_defects": 6.14}, "at 600 K": {"pure": 5.85, "with_defects": 4.58}, "with boundaries that limit free paths to 20 nm, at 300 K": {"pure": 3.67, "with_defects": 2.71}, "with boundaries that limit free paths to 100 nm, at 300 K": {"pure": 6.1, "with_defects": 3.86}, "with boundaries that limit free paths to 1000 nm, at 300 K": {"pure": 9.62, "with_defects": 5.69}}, "below_which_half_of_the_heat_is_carried_by_relaxation_times_at_300_K": {"frequency_THz": {"pure": 1.5}, "free_path_nm": {"pure": 130}}, "mean_scattering_rates_of_phonons_at_300_K_per_ns": {"0.5 THz": {"by_the_defects": 0.42, "by_their_mass_alone": 3.4e-05, "by_their_bonds_alone": 0.42, "in_the_pure_crystal": 4.2}, "1 THz": {"by_the_defects": 7.0, "by_their_mass_alone": 0.00052, "by_their_bonds_alone": 7.0, "in_the_pure_crystal": 14}, "1.5 THz": {"by_the_defects": 40, "by_their_mass_alone": 0.0025, "by_their_bonds_alone": 41, "in_the_pure_crystal": 31}, "2 THz": {"by_the_defects": 150, "by_their_mass_alone": 0.0077, "by_their_bonds_alone": 150, "in_the_pure_crystal": 56}, "3 THz": {"by_the_defects": 190, "by_their_mass_alone": 0.025, "by_their_bonds_alone": 190, "in_the_pure_crystal": 120}, "4 THz": {"by_the_defects": 170, "by_their_mass_alone": 0.03, "by_their_bonds_alone": 170, "in_the_pure_crystal": 190}}}, "lowest_resonance": {"frequency_THz": 2.1}, "the_guest's_neighbours": [{"to": "2 O", "distance_Å": 1.47, "stretching_constant_eV_per_Å2": 12.1}, {"to": "2 O", "distance_Å": 1.51, "stretching_constant_eV_per_Å2": 8.6}, {"to": "2 In", "distance_Å": 2.7, "stretching_constant_eV_per_Å2": 4.6}, {"to": "1 In", "distance_Å": 2.74, "stretching_constant_eV_per_Å2": 4.2}, {"to": "1 In", "distance_Å": 4.83, "stretching_constant_eV_per_Å2": 0.2}], "O's_neighbours_in_the_pure_crystal": [{"to": "1 In", "distance_Å": 2.14, "stretching_constant_eV_per_Å2": 5.8}, {"to": "1 In", "distance_Å": 2.19, "stretching_constant_eV_per_Å2": 4.2}, {"to": "1 In", "distance_Å": 2.21, "stretching_constant_eV_per_Å2": 3.5}, {"to": "1 In", "distance_Å": 2.23, "stretching_constant_eV_per_Å2": 3.3}], "principal_stiffnesses_against_moving_that_atom_alone_eV_per_Å2": {"B": [25.9, 29.1, 32.6], "O in the pure crystal": [8.4, 9.3, 15.6]}}}, "agreement": "At 300 K, 1e20 of these defects per cm³ lower the mean conductivity by 37% in r²SCAN, 35% in HSE06 and 38% in PBEsol. So the methods agree closely on the added resistivity, whose largest value is 1.12 times the smallest. Beside that of the O that it replaces, the guest's mean stiffness is 153% higher in r²SCAN, 165% higher in HSE06 and 163% higher in PBEsol. In every method the change of the bonds alone scatters more than that of mass. The lowest resonance is at 2.2 THz in r²SCAN, 2.3 THz in HSE06 and 2.1 THz in PBEsol.", "structure": {"host": {"cell_in_Å": {"r²SCAN": {"a": 10.176}, "HSE06": {"a": 10.151}, "PBEsol": {"a": 10.17}}, "sites_in_r²SCAN": [["In", "8a", 0.0, 0.0, 0.0], ["In", "24d", 0.2838, 0.0, 0.25], ["O", "48e", 0.0954, 0.1402, 0.6321]], "starting_structure": "a measured one from the Crystallography Open Database"}, "the_guest's_place_in_r²SCAN_as_fractions_of_the_cell": [0.24, 0.974, 0.508], "nearby_atoms_in_r²SCAN_in_Å_from_the_guest_with_x_along_a_and_y_in_the_plane_of_a_and_b": [["B", 0.0, 0.0, 0.0], ["O", -0.92, -0.81, 0.82], ["O", 0.9, -0.86, -0.78], ["O", -0.82, 0.87, -0.91], ["O", 0.78, 0.9, 0.93], ["In", -2.7, 0.17, -0.15], ["In", -0.18, 0.18, 2.7], ["In", 0.37, 2.69, -0.33], ["In", 0.11, -2.78, -0.08], ["In", 2.78, 0.29, -0.14], ["In", 0.48, 0.3, -2.75], ["O", 1.74, 1.64, -1.53]]}, "notes": {"on all the methods": ["These values are for this defect alone, spread at random, with no clusters or precipitates. The higher concentrations may be far more than the crystal can dissolve.", "A charged defect comes with free carriers or with other defects that balance its charge, and their own scattering is left out, as is any heat that carriers conduct. For a shallow dopant, the free carriers can scatter more than the dopant does.", "The charge's pull on the ions is included only within the supercell. In 16 tests in r²SCAN, carrying it on to 11 Å by Coulomb's law typically raised the added resistivity by about 10% (from −4 to +21%), so it's probably a little low here, unless other charges screen that pull. The rates at the lowest frequencies typically rose by half, and at most nearly threefold, while some others fell. In 56 more tests it moved the lowest resonance by over 10% in about a tenth, and at most by a factor of two.", "In r²SCAN the guest has moved 2.6 Å off the site of the O that it replaces, so it isn't a plain substitution, and is more like an interstitial beside a vacancy.", "Spin–orbit coupling is left out.", "In r²SCAN, the added resistivity at 1e20 per cm³ changes by 3.5% without the finest mesh of wavevectors, by relaxation times, and by 4.3% if the second neighbours' own force constants come from the strain alone.", "The pure crystal's own force constants and scattering rates were calculated once beforehand, in 3,267 core-hours, which the runs below leave out.", "VASP prints its BRMIX warning once in a charged cell's first, rough run, since that starts from neutral atoms' density. That one is harmless."]}, "run_times": ["r²SCAN relaxation in VASP (80 atoms): 1,487 s on 16 vCPUs (AMD EPYC).", "r²SCAN force constants in VASP, 8 runs (80 atoms): 1,412 to 2,489 s each on 16 vCPUs (AMD EPYC, Intel Xeon).", "the change in the force constants, and the supercell's stability, 8 runs: 1 to 3 s each on 4 vCPUs (AMD EPYC, Intel Xeon).", "r²SCAN relaxation in VASP, 2 runs (160 atoms): 1,746 to 2,410 s each on 32 vCPUs (AMD EPYC).", "r²SCAN force constants in VASP, 18 runs (160 atoms): 2,013 to 5,428 s each on 32 vCPUs (AMD EPYC, Intel Xeon).", "the T-matrix, and the Boltzmann equation in phono3py, 3 runs: 261 to 312 s each on 16 vCPUs (AMD EPYC, Intel Xeon).", "the scattering's phase shifts, for any resonances, 3 runs: 104 to 134 s each on 16 vCPUs (AMD EPYC, Intel Xeon).", "HSE06 relaxation in VASP (80 atoms): 1,174 s on 32 vCPUs (Intel Xeon).", "HSE06 force constants in VASP, 18 runs (80 atoms): 1,307 to 2,502 s each on 32 vCPUs (AMD EPYC, Intel Xeon).", "PBEsol relaxation in VASP (80 atoms): 444 s on 16 vCPUs (AMD EPYC).", "PBEsol force constants in VASP, 3 runs (80 atoms): 1,525 to 2,788 s each on 16 vCPUs (AMD EPYC, Intel Xeon)."]}